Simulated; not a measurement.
{"formula": "MgHg3Se4", "space_group": "P-43m", "property": "point defect", "of": {"defect": "Se on Hg's site"}, "method": {"name": "r²SCAN+rVV10 supercell at one k-point, searched from several starting structures in PBEsol, corrected for its size, and set against HSE06's band edges", "program": "VASP 6.6.1, with our DFT code for the band edges and the permittivity, and pydefect 0.10.1 for the correction"}, "notes": ["Charges from +4 to −2 were calculated, in a supercell of 48 atoms whose images lie 10.5 Å apart. There, at one mean-value k-point, away from Γ, VASP relaxed 29 defect structures with PBEsol, and then, with r²SCAN+rVV10, the best at each charge that the defect held. A relaxation stops, often at its first step in the second functional, once it is predicted to gain under 4 meV more in the first or 8 meV in the second, and that gain is counted. One that runs out of steps may have up to 50 meV left. The size correction (after Kumagai and Oba) uses a static permittivity of 18.2, from our DFT code's perturbation theory with r²SCAN. That functional gives this crystal a direct gap of only 0.33 eV, so the permittivity is a rough one, from a coarse k-mesh that avoids the points of high symmetry.", "The remaining notes are on the crystal's structure and ground state.", "The ground state's two gaps alone don't show whether spin–orbit coupling has inverted the bands."], "caution": "Some of these results are doubtful; see the notes after them.", "values": {"host_band_gap_eV": 0.77, "stable_charges": [2, 1, 0], "transition_levels": [{"charges": "+2/+1", "above_valence_band_eV": 0.29, "below_conduction_band_eV": 0.48}, {"charges": "+1/0", "above_valence_band_eV": 0.36, "below_conduction_band_eV": 0.41}], "formation_energy_with_fermi_level_at_valence_band_top_eV": {"+2": 0.83, "+1": 1.12, "0": 1.48, "-1": 2.56, "-2": 3.6}, "formation_energy_with_fermi_level_in_mid_gap_eV": 1.48, "growth_for_these_energies": {"favours_the_defect": "most", "chemical_potentials_from_elements_at_0_K_eV": {"Se": -0.07, "Hg": -0.44}, "in_equilibrium_with": ["the phases into which the crystal would decompose, in its place", "solid HgSe from the Materials Project", "solid MgSe from the Materials Project", "solid MgSe₂ from the Materials Project"]}, "opposite_growth": {"chemical_potentials_from_elements_at_0_K_eV": {"Se": -0.51, "Hg": 0.0}, "in_equilibrium_with": ["the phases into which the crystal would decompose, in its place", "elemental Hg", "solid HgSe from the Materials Project"], "adds_to_formation_energy_eV": 0.88}, "unpaired_electrons": {"+2": 0, "+1": 1, "0": 0}, "capture_of_a_carrier": {"charge_before": 1, "captures": "electron", "zero_phonon_line_eV": 0.41, "relaxation_energy_eV": 0.56, "mean_phonon_energy_meV": 18, "huang_rhys_factor": null, "classical_barrier_to_nonradiative_capture_eV": 0.01, "emission_peak_if_radiative_eV": null, "emission_width_at_300_K_eV": null}}, "structure": {"cell": {"a": 6.089}, "sites": [["Mg", "1a", 0, 0, 0], ["Hg", "3c", 0, 0.5, 0.5], ["Se", "4e", 0.2437, 0.2437, 0.2437]], "relaxed_in": "r²SCAN+rVV10", "starting_structure": "a calculated one, made by putting other elements into a structure from the Materials Project or the Crystallography Open Database and relaxing it with the learned potential PET-OMat"}, "ground_state": {"method": "r²SCAN+rVV10", "program": "our DFT code", "energy_above_hull_meV_per_atom": 37, "magnetic_order": "none"}, "notes_on_the_results": {"notes": ["Aligned by the mean electrostatic potential, HSE06's valence-band top lies 0.25 eV below r²SCAN+rVV10's, and its conduction-band bottom 0.24 eV above r²SCAN+rVV10's, whose gap is 0.28 eV with the supercell's settings. These values leave out spin–orbit coupling, which narrows the ground state's gap by 0.10 eV. Unless it is said below, a deep level stays put while those edges move, so its depth changes by that edge's shift.", "No negative state was found to be stable in the gap (though the crossing (0/−1) lies only 0.31 eV inside the conduction band).", "At a charge of +2, it has 4 Se at 2.57 to 2.61 Å, where Hg had 4 Se at 2.66 Å. At a charge of +1, with one unpaired electron and 72% of the atoms' spin on two Se, it has 4 Se at 2.56 to 3.08 Å, where Hg had 4 Se at 2.66 Å, and lies 0.6 Å off the site. At a charge of 0, it has 3 Se at 2.51 to 2.66 Å, where Hg had 4 Se at 2.66 Å (of which 1 Se is now 3.41 Å away), and lies 0.9 Å off the site.", "At a charge of −2 it or the atoms near it can rearrange, but the best such structure that was found misses being stable by 0.59 eV where it comes nearest: it has 1 Se at 2.41 Å, 1 Hg at 2.67 Å and 1 Mg at 2.71 Å, where Hg had 4 Se at 2.66 Å (of which 3 Se are now 3.14 to 3.74 Å away), and lies 1.9 Å off the site, and one Se atom has moved 1.4 Å away from the defect's site.", "These energies put the crystal 37 meV per atom above its competing phases of other formulas, so it is taken as level with them, which narrows the chemical potentials' range or fixes them.", "At a charge of +1 the defect can capture an electron from the conduction-band bottom, which frees 0.41 eV. The atoms then move, by 16.2 amu^½ Å in mass-weighted distance, and give 0.56 eV to phonons, which is more than that, so it gives off no light. Of that relaxation, 0.12 eV is the correction for the cell's size, mostly for the ions' polarisation beyond it. The motion and its forces are only those within the cell. By the forces that set off that motion, the phonons' mean energy is 18 meV, and so the Huang–Rhys factor is 32. The two states' parabolas cross 0.01 eV up, which is the classical barrier to capture without light. Any error in HSE06's gap passes into these energies. Stiff modes rule the phonons' mean energy, and far softer ones the atoms' motion, so that Huang–Rhys factor can't be trusted. In our tests in GaN, this method's emission peaks were 0.15 to 0.9 eV too low.", "That near the valence-band top, and at so high a charge, (+2/+1) may not lie in the gap at all, given the error of the correction for the cell's size.", "The charge +1 is stable by only 0.04 eV, which is within this method's error, so it may not be stable at all. Only the nearest neighbours are listed, so longer bonds may be left out.", "Another form of this crystal is 1 meV per atom lower, so this one may be unstable to a distortion that this supercell can't hold.", "The remaining notes are on the crystal's structure and ground state.", "In r²SCAN+rVV10, a gap as narrow as this crystal's is often half the real one, or less."], "on_the_method": {"known_error": "This sort of defect wasn't checked systematically, but donors' levels deeper than 0.1 eV were 0.4 eV from measured ones on average, and anion vacancies' 0.6 eV; formation energies were 0.5 eV off for Schottky and Frenkel pairs, nearly all in halides, and a like calculation of neutral oxygen vacancies was 0.8 eV off."}}, "run_times": {"this_property": ["Our DFT code, r²SCAN single point, 2 runs (8 atoms): 5 s (54 k-points) and 7 s (256 k-points) on 4 vCPUs (AMD EPYC).", "Our DFT code, r²SCAN single point with band energies, 3 runs (8 atoms, 5×5×5 k-mesh): from 6 s (bands at 2 k-points) to 10 s (bands at 36 k-points) on 4 vCPUs (AMD EPYC), summing to 25 s.", "Our DFT code, HSE06 single point with band energies (8 atoms, 5×5×5 k-mesh, bands at 1 k-point): 47 s on 16 vCPUs (AMD EPYC).", "Our DFT code, r²SCAN single point with band energies (8 atoms, 5×5×5 k-mesh, bands at 4 k-points): 7 s on 4 vCPUs (AMD EPYC).", "Our DFT code, r²SCAN DFPT permittivity and Born charges with their ground state (8 atoms, 32 k-points): 3.6 min on 4 vCPUs (AMD EPYC).", "Our DFT code, r²SCAN DFPT Γ-point phonons with their ground state (8 atoms, 32 k-points): 11 min on 4 vCPUs (AMD EPYC).", "pydefect, finite-size charge corrections, 38 runs: 2 to 4 s each on 4 vCPUs (AMD EPYC), summing to 1.7 min.", "Its runs, timed or not, include those on the perfect crystal, and any on an element, but not those behind its hull of competing phases."]}}